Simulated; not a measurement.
{"material": "MgAuGa", "space_group": "P-62m (189)", "method": "Plane-wave PAW DFT in our DFT code, on a perfect, fully ordered crystal, which may really be disordered, or stable only at another pressure or temperature. The main method, r²SCAN, relaxed it at 0 K within its space group, and searched its primitive cell for a lower electronic or magnetic state. Its Fermi surface is in r²SCAN, PBEsol, LAK (the meta-GGA of Lebeda, Aschebrock and Kümmel), HSE06 and r²SCAN with spin–orbit coupling, all from that structure and any moments, with no further search. Spin–orbit coupling is left out unless it's named. The interpolated bands were cut into sheets at a row of energies, for a thermal mean at 295 K, and Chambers's formula was summed over the electrons' semiclassical orbits on them, without magnetic breakdown. Except in any section on phonons, the scattering isn't calculated. Every state is assumed to have either the same mean free path λ or the same relaxation time, whose size then cancels from the weak-field Hall coefficient. In r²SCAN with spin–orbit coupling the sheets are the program's coarser ones, since the run with the usual ones failed. The Hall tensors for assumed scattering in r²SCAN with spin–orbit coupling, at 295 K, and any bands' parts of them, come instead from further runs, in which our own code summed the weak-field limit of Chambers's formula over the sheets' triangles, with no orbits. Those sheets were cut at the usual accuracy.", "definitions": "The Hall tensor R is that of E = (R B) × J, and is negative for electrons. Its mean is a third of its trace. The Hall density is 1/|eR|, from that mean, and counts the carriers only for a single round pocket. ρλ is the resistivity times an equal path, and its mean is that of the mean conductivity. The Hall mobility is the size of the mean R over the mean resistivity, so in an anisotropic metal it mixes directions. It's left out where the anisotropy is extreme, or puts it above the mobility for every choice of axes. The ballistic conductance is per area of the named plane. x lies along a, y in the plane of a and b, and z at right angles to both.", "tests": "Our tests, as shares of a Hall tensor's largest component (or of 0.5e-10 m³/C, if that is more), for assumed scattering: in the main method, finer meshes and sheets moved about 4,000 metals' tensors at 0 K by a median 0.3%, about one in 100 by over 10%, and the worst by 56%. Our own sum over the triangles stands in for the orbits where the usual sheets failed, where ρλ differs over tenfold between directions, or where the tensors at 0 and 295 K lie very far apart. In PBEsol, VASP with BoltzTraP2 repeated 131 cells of up to 8 atoms within a median 2.5% for equal paths and 5% for equal times, though a tenth were over about 20% off, and the worst 73%. The finer settings moved the mean transverse magnetoresistance at 100 T nm by a median 0.3% of itself and up to 20%, where it's over 0.001%. HSE06's k-mesh is twice as coarse as the others', and neither it nor the phonons' meshes were tested.", "lab_check": "Our Hall coefficients missed their lab check, which was fixed beforehand for equal paths. In 15 nonmagnetic compounds at room temperature, two of them silicides and none an aluminide, the main method's differed from the measured ones by a median 59%, with one sign wrong, and 5 of 14 elements' signs were wrong too. For equal times the compounds' differed by 57%, with no sign wrong. With the phonons' own scattering they differed by 39%, with no sign wrong, in the 14 that gave a value. Most of the measurements are of films or were read off figures, and three doubtful ones were left out. Other studies of three of our worst misses, which we looked for only afterwards, differ from those used by up to tenfold and lie nearer to ours, so these figures may overstate our errors up to twofold.", "doubts": ["Some of these results are doubtful; see the notes after them."], "with_the_phonons'_scattering": "Its phonons weren't calculated, so its stability is unchecked too.", "Hall_coefficient_at_295_K_for_assumed_scattering_1e-10_m3_C": {"r²SCAN": {"equal_mean_free_paths": {"field along a": -0.436, "field along c": 0.294, "mean": -0.193}, "equal_relaxation_times": {"field along a": 0.823, "field along c": 3.31, "mean": 1.65}}, "PBEsol": {"equal_mean_free_paths": {"field along a": -0.208, "field along c": -0.139, "mean": -0.185}, "equal_relaxation_times": {"field along a": 0.89, "field along c": 2.59, "mean": 1.46}}, "LAK": {"equal_mean_free_paths": {"field along a": -0.489, "field along c": 0.772, "mean": -0.069}, "equal_relaxation_times": {"field along a": 0.75, "field along c": 3.67, "mean": 1.73}}, "HSE06": {"equal_mean_free_paths": {"field along a": -0.258, "field along c": 0.215, "mean": -0.1}, "equal_relaxation_times": {"field along a": 0.928, "field along c": 3.07, "mean": 1.64}}, "r²SCAN with spin–orbit coupling": {"equal_mean_free_paths": {"field along a": -0.06, "field along c": 2.45, "mean": 0.777}, "equal_relaxation_times": {"field along a": 0.862, "field along c": 4.42, "mean": 2.05}}}, "its_mean_for_equal_paths": {"sign": "The methods disagree on its sign.", "range_across_methods_1e-10_m3_C": 0.97, "as_percent_of_their_mean_size": 370.0, "equal_times_give_the_opposite_sign_in": ["r²SCAN", "PBEsol", "LAK", "HSE06"]}, "from_that_mean": {"r²SCAN with spin–orbit coupling": {"sign": "as of holes", "Hall_density_1e22_per_cm3": 8.04, "Hall_density_per_atom": 1.42, "Hall_mobility_for_each_nm_of_path_cm2_V_s": 0.509}}, "by_band_in_r²SCAN_for_equal_paths": {"about": "The bands near the Fermi level, upwards in energy, but for those with next to no part. Two that a screw axis sticks together on a face of the zone count as one.", "bands": [{"percent_of_the_conductivity": 10.9, "part_of_the_mean_Hall_coefficient_1e-10_m3_C": 0.917}, {"percent_of_the_conductivity": 37.4, "part_of_the_mean_Hall_coefficient_1e-10_m3_C": 1.77}, {"percent_of_the_conductivity": 33.7, "part_of_the_mean_Hall_coefficient_1e-10_m3_C": -1.26}, {"percent_of_the_conductivity": 11.5, "part_of_the_mean_Hall_coefficient_1e-10_m3_C": -1.01}, {"percent_of_the_conductivity": 6.4, "part_of_the_mean_Hall_coefficient_1e-10_m3_C": -0.609}]}, "magnetoresistance": {"about": "The rise of the resistivity in a field, in % and to no finer than 0.001, for equal paths. It depends only on the field times the path. A mean is over fields and currents along x, y and z. These values have no lab check.", "transverse_mean": {"r²SCAN": {"100 T nm": 2.4, "1000 T nm": 52.0}, "PBEsol": {"100 T nm": 2.5, "1000 T nm": 54.0}, "LAK": {"100 T nm": 2.5, "1000 T nm": 53.0}, "HSE06": {"100 T nm": 2.5, "1000 T nm": 53.0}, "r²SCAN with spin–orbit coupling": {"100 T nm": 2.1, "1000 T nm": 46.0}}, "longitudinal_mean": {"r²SCAN": {"100 T nm": 1.2, "1000 T nm": 17.0}, "PBEsol": {"100 T nm": 1.3, "1000 T nm": 19.0}, "LAK": {"100 T nm": 1.2, "1000 T nm": 17.0}, "HSE06": {"100 T nm": 1.2, "1000 T nm": 18.0}, "r²SCAN with spin–orbit coupling": {"100 T nm": 0.95, "1000 T nm": 15.0}}, "in_r²SCAN_at_100_T_nm": {"field along x": {"current along x": 1.4, "current along y": 2.8, "current along z": 2.8}, "field along y": {"current along x": 2.8, "current along y": 1.4, "current along z": 2.8}, "field along z": {"current along x": 1.7, "current along y": 1.7, "current along z": 0.77}}}, "Fermi_surface": {"r²SCAN": {"rho_lambda_1e-16_ohm_m2": {"along a": 15.6, "along c": 12.0, "mean": 14.2}, "mean_speed_1e5_m_s": 10.1, "ballistic_conductance_1e15_S_m2": {"(0001)": 0.54, "(10-10)": 0.475, "(11-20)": 0.476, "(10-11)": 0.565}}, "PBEsol": {"rho_lambda_1e-16_ohm_m2": {"along a": 15.3, "along c": 12.0, "mean": 14.0}, "mean_speed_1e5_m_s": 9.7, "ballistic_conductance_1e15_S_m2": {"(0001)": 0.541, "(10-10)": 0.482, "(11-20)": 0.484, "(10-11)": 0.567}}, "LAK": {"rho_lambda_1e-16_ohm_m2": {"along a": 15.5, "along c": 11.9, "mean": 14.1}, "mean_speed_1e5_m_s": 10.2, "ballistic_conductance_1e15_S_m2": {"(0001)": 0.547, "(10-10)": 0.477, "(11-20)": 0.479, "(10-11)": 0.569}}, "HSE06": {"rho_lambda_1e-16_ohm_m2": {"along a": 15.4, "along c": 11.9, "mean": 14.0}, "mean_speed_1e5_m_s": 11.1, "ballistic_conductance_1e15_S_m2": {"(0001)": 0.547, "(10-10)": 0.481, "(11-20)": 0.483, "(10-11)": 0.572}}, "r²SCAN with spin–orbit coupling": {"rho_lambda_1e-16_ohm_m2": {"along a": 16.8, "along c": 12.8, "mean": 15.2}, "mean_speed_1e5_m_s": 9.73, "ballistic_conductance_1e15_S_m2": {"(0001)": 0.503, "(10-10)": 0.44, "(11-20)": 0.439, "(10-11)": 0.526}}}, "at_0_K": {"Hall_coefficient_1e-10_m3_C": {"r²SCAN": {"equal_mean_free_paths": {"field along a": -0.585, "field along c": -0.233, "mean": -0.468}, "equal_relaxation_times": {"field along a": 0.86, "field along c": 3.23, "mean": 1.65}}}, "largest_change_of_a_component_with_finer_meshes_and_sheets_in_r²SCAN": {"equal_mean_free_paths": {"1e-10_m3_C": 0.007, "percent_of_the_largest_component": 1.1}, "equal_relaxation_times": {"1e-10_m3_C": 0.009, "percent_of_the_largest_component": 0.3}}}, "copper_calculated_likewise": {"Hall_coefficient_at_295_K_1e-10_m3_C": {"with_the_phonons'_scattering": {"r²SCAN": -0.399, "PBEsol": -0.389, "RPBE": -0.477}, "equal_mean_free_paths": {"r²SCAN": -0.357, "PBEsol": -0.358, "LAK": -0.35, "HSE06": -0.375}, "equal_relaxation_times": {"r²SCAN": -0.452, "PBEsol": -0.453, "LAK": -0.444, "HSE06": -0.472}}, "transverse_magnetoresistance_at_100_T_nm_percent": {"r²SCAN": 0.027, "PBEsol": 0.027, "LAK": 0.027, "HSE06": 0.028}}, "structure_in_r²SCAN": {"conventional_cell": {"lengths_A": [7.3548, 7.3548, 3.3978], "angles_deg": [90.0, 90.0, 120.0]}, "primitive_vectors_A": [[7.3548, 0.0, 0.0], [-3.6774, 6.3694, 0.0], [0.0, 0.0, 3.3978]], "fractional_sites": [["Mg", 0.3829, 0.0, 0.0], ["Mg", 0.0, 0.3829, 0.0], ["Mg", 0.6171, 0.6171, 0.0], ["Au", 0.0, 0.0, 0.0], ["Au", 0.3333, 0.6667, 0.5], ["Au", 0.6667, 0.3333, 0.5], ["Ga", 0.7179, 0.0, 0.5], ["Ga", 0.0, 0.7179, 0.5], ["Ga", 0.2821, 0.2821, 0.5]]}, "notes_on_the_results": {"doubts": ["The mean Hall coefficient's sign depends on the scattering: r²SCAN's for equal paths is the opposite of that for equal times, and so may be wrong.", "In r²SCAN its bands' parts of the mean Hall coefficient for equal paths nearly cancel, so unequal scattering could change even its sign."]}, "run_times": ["r²SCAN relaxation of the crystal, with a search for lower electronic states, in our DFT code (9 atoms): 151 s on 32 vCPUs (AMD EPYC 9755).", "r²SCAN Fermi sheets at 295 K, with their orbits in a magnetic field, in our DFT code (9 atoms): 384 s on 16 vCPUs (Intel Xeon).", "r²SCAN Fermi sheets at 0 K, with their orbits in a magnetic field, in our DFT code, 2 runs (9 atoms): 54 to 68 s each on 16 vCPUs (AMD EPYC, Intel Xeon).", "PBEsol Fermi sheets at 295 K, with their orbits in a magnetic field, in our DFT code (9 atoms): 316 s on 16 vCPUs (AMD EPYC 9755).", "LAK Fermi sheets at 295 K, with their orbits in a magnetic field, in our DFT code (9 atoms): 147 s on 16 vCPUs (AMD EPYC).", "HSE06 Fermi sheets at 295 K, with their orbits in a magnetic field, in our DFT code (9 atoms): 317 s on 16 vCPUs (AMD EPYC).", "r²SCAN with spin–orbit coupling Fermi sheets at 295 K, with their orbits in a magnetic field, in our DFT code, in which at least one calculation stopped for want of memory: 231 s on 16 vCPUs (Intel Xeon).", "r²SCAN with spin–orbit coupling Fermi sheets at 295 K, with their orbits in a magnetic field, in our DFT code (9 atoms): 69 s on 16 vCPUs (Intel Xeon).", "r²SCAN with spin–orbit coupling Fermi sheets at 295 K, for the sum over their triangles, in our DFT code (9 atoms): 740 s on 16 vCPUs (Intel Xeon)."]}